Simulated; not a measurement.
{"formula": "Zr3TaRu4", "space_group": "Pmmm", "property": "electric field gradients and quadrupole couplings", "method": {"name": "r²SCAN", "program": "dft", "known_error": "In our tests on 74 crystals, 83 quadrupole couplings of various elements lay typically 10% from the measured ones, and within 25% four times in five, though small ones can be far off."}, "notes": ["The gradients are for atoms at rest. Vzz is the tensor's principal value of largest size. A coupling is the size of eQVzz/h, for the isotope's tabulated quadrupole moment Q (Stone, IAEA, INDC(NDS)-0833, 2021). A site's number counts its element's sites in the structure's order.", "Spin–orbit coupling is left out, which can move the gradients at and beside Ta. In our tests it moved some heavy elements' by next to nothing, and Bi's in Bi₂Se₃ by over half."], "caution": "Some of these results are doubtful; see the notes after them.", "values": {"sites": {"Zr1": {"Vzz_1e21_V_per_m2": 1.36, "asymmetry": 0.64, "isotope": "91Zr", "quadrupole_coupling_size_MHz": 5.77, "highest_NQR_line_MHz": 1.62}, "Zr2": {"Vzz_1e21_V_per_m2": 0.83, "asymmetry": 0.13, "isotope": "91Zr", "quadrupole_coupling_size_MHz": 3.53, "highest_NQR_line_MHz": 1.06}, "Ta": {"Vzz_1e21_V_per_m2": 3.5, "asymmetry": 0.82, "isotope": "181Ta", "quadrupole_coupling_size_MHz": 268, "highest_NQR_line_MHz": 53.3}, "Ru1": {"Vzz_1e21_V_per_m2": -2.3, "asymmetry": 0.15, "Vzz_axis": "along a", "isotope": "101Ru", "quadrupole_coupling_size_MHz": 25.6, "highest_NQR_line_MHz": 7.64}, "Ru2": {"Vzz_1e21_V_per_m2": -3.24, "asymmetry": 0.04, "Vzz_axis": "along b", "isotope": "101Ru", "quadrupole_coupling_size_MHz": 36.1, "highest_NQR_line_MHz": 10.8}, "Ru3": {"Vzz_1e21_V_per_m2": -0.96, "asymmetry": 0.84, "Vzz_axis": "along c", "isotope": "101Ru", "quadrupole_coupling_size_MHz": 10.7, "highest_NQR_line_MHz": 2.9}}}, "structure": {"cell": {"a": 3.227, "b": 4.576, "c": 9.141}, "sites": [["Zr", "1a", 0, 0, 0], ["Zr", "2r", 0, 0.5, 0.2529], ["Ta", "1c", 0, 0, 0.5], ["Ru", "1f", 0.5, 0.5, 0], ["Ru", "1h", 0.5, 0.5, 0.5], ["Ru", "2s", 0.5, 0, 0.2593]], "relaxed_in": "r²SCAN", "starting_structure": "a calculated one from the Alexandria database"}, "ground_state": {"method": "r²SCAN", "program": "dft", "energy_above_hull_meV_per_atom": 22, "magnetic_order": "none"}, "notes_on_the_results": {"notes": ["By Löwdin's projections, Ru1's d orbitals hold 7.44 electrons, and dxy + dx²−y² − (dxz + dyz)/2 − dz² is −0.01, with z along the axis of Vzz; Ru2's d orbitals hold 7.38 electrons, and dxy + dx²−y² − (dxz + dyz)/2 − dz² is +0.06, with z along the axis of Vzz; Ru3's d orbitals hold 7.41 electrons, and dxy + dx²−y² − (dxz + dyz)/2 − dz² is +0.03, with z along the axis of Vzz. These counts move charge from anions to cations, so they compare only between sites with like neighbours, and to about 0.03 electron. A positive imbalance makes Vzz more positive, but uneven p orbitals, which aren't counted, often outweigh it.", "At Zr1, Zr2 and Ta, a coarser mesh of k-points may change the gradient by up to a quarter, or by 0.04 × 10²¹ V/m² where it is small.", "Where the asymmetry is near 1, Vzz's sign and axis say little."]}, "run_times": {"this_property": ["r²SCAN single point with electric field gradients, 2 runs (8 atoms): 11 s (1,300 k-points) and 18 s (2,940 k-points) on 16 vCPUs (AMD EPYC).", "r²SCAN single point (8 atoms, 640 k-points): 50 s on 4 vCPUs (Intel Xeon).", "Together these used 11 vCPU-minutes."]}}